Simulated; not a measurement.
{"formula": "Pd8Si", "space_group": "I4/mmm", "property": "orbital make-up of the electronic states", "method": {"name": "r²SCAN, with Löwdin's projections of the states", "program": "our DFT code", "known_error": "In our tests on 61 crystals, our DFT code and VASP agreed within 0.05 eV on a centre and 1 point on a share nine times in ten, but another choice of orbitals often changes a share by 10 to 60% of itself, and typically moves a centre by 0.1 eV, or by 0.3 for an early metal's d and 0.7 for a metal's p."}, "notes": ["Our DFT code projects the states on free atoms' orbitals, made orthogonal by Löwdin's method, and our own script averages over energy, so counts and shares are approximate.", "A shell's centre is the mean energy of the middle 80% of its filled states, over all its element's atoms, and its marks are the means around their 10% and 90% points. Its count includes its share of the bonds, so a formally empty shell has one too.", "Energies are from the Fermi level, and states are counted down to −12 eV, or −17 for Si 3p. A shell may have gaps between its marks, so its centre is a mean and needn't be a level. Weight in a distant band can pull a mark far out, and the centre too.", "Densities of states are of both spins, and are converged to about 5%, except beside narrow peaks and in dips. Those at the Fermi level are averaged over about 0.1 eV, so beside a steep edge they take in its tail.", "The rest of the states lies in shells that aren't named, such as most elements' outer s, or in no orbital, as between the atoms. Most metals' empty p shells aren't projected on, so their neighbours' counts and shares take in part of that weight."], "structure": {"cell": {"a": 8.187, "c": 3.903}, "sites": [["Pd", "8h", 0.3378, 0.3378, 0], ["Pd", "8i", 0.3278, 0, 0], ["Si", "2a", 0, 0, 0]], "relaxed_in": "r²SCAN", "starting_structure": "a calculated one from the Alexandria database"}, "values": {"filled_shells": {"Pd 4d": {"electrons_per_atom": 9.3, "centre_eV": -2.72, "lower_mark_eV": -4.9, "upper_mark_eV": -0.7}, "Si 3p": {"electrons_per_atom": 2.5, "centre_eV": -4.56, "lower_mark_eV": -6.0, "upper_mark_eV": -1.5}}, "states_at_the_fermi_level_per_eV_per_atom": 1.11, "mean_states_per_eV_per_atom_in_ranges_from_the_fermi_level": {"−1.5 to 0 eV": 1.57, "−0.3 to 0 eV": 1.24, "0 to 0.3 eV": 0.72, "0 to 1.5 eV": 0.4}, "shares_at_the_fermi_level_percent": {"Pd 4d": 90, "Si 3p": 2, "the rest": 8}, "states_at_the_fermi_level_per_eV_per_atom_of_its_element": {"Pd 4d": 1.13, "Si 3p": 0.21}}, "ground_state": {"method": "r²SCAN", "program": "our DFT code", "energy_above_hull_meV_per_atom": 83, "magnetic_order": "none"}, "notes_on_the_results": {"notes": ["Within 1.5 eV of the Fermi level the density of states, per eV and atom and averaged over about 0.1 eV, is highest (2.06) at −0.85 eV. Within 1.5 eV of the Fermi level it is lowest (0.26) at +1.30 eV."]}, "run_times": {"this_property": ["Our DFT code, r²SCAN single point with density of states (9 atoms, 10×10×10 k-mesh, 19×19×19 k-mesh for the density of states): 39 s on 16 vCPUs (AMD EPYC)."]}}